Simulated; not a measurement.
{"formula": "LaNiGa3", "space_group": "I4mm", "property": "electron–phonon coupling and superconductivity", "method": {"name": "Harmonic phonons and their coupling to the electrons by linear response in r²SCAN, without spin–orbit coupling, and then the isotropic Eliashberg equations, with an assumed μ* of 0.13, the conventional value (arXiv:cond-mat/9604124), which we take at the phonons' root mean square energy", "program": "dft", "known_error": "In our tests on 39 superconductors it gave 0.3 to 5.5 times the measured transition temperature, and typically 1.3 times, on 20 its λ was typically 1.5 times the value inferred from experiment, and a few metals that hardly superconduct, or don't, got transitions of up to 12 K."}, "notes": ["The mesh of phonons stands for a supercell 12 Å wide. The electrons' smearing of 0.4 eV, with which the phonons were calculated, can hide a weak charge-density wave. For the sums over the Fermi surface, the phonons and their coupling were interpolated onto a much denser mesh.", "Spin fluctuations are left out, and if they are strong here they would lower the transition, or remove it.", "Our own script gets the gap at 0 K, which is Δ and not 2Δ, from the isotropic transition by Mitrović's fit, the coherence length from that gap, and the penetration depth from λ and the plasma energy, as means over directions for a crystal without defects."], "caution": "Some of these results are doubtful; see the notes after them.", "values": {"electron_phonon_coupling_lambda": 0.47, "lambda_by_the_element_that_moves": {"La": 0.13, "Ni": 0.06, "Ga": 0.28}, "three_lowest_branches_share_of_lambda_percent": 35, "most_strongly_coupled_share_of_the_zone_that_gives_half_of_lambda_percent": 46, "superconducting_temperature_K": 0.72, "superconducting_temperature_at_other_mu_star_K": {"0.10": 1.3, "0.16": 0.33}, "superconducting_temperature_anisotropic_K": 0.81, "superconducting_temperature_by_mcmillans_formula_K": 0.82, "superconducting_temperature_by_allen_and_dynes_formula_K": 0.84, "superconducting_gap_meV": 0.11, "london_penetration_depth_nm": 50, "coherence_length_nm": 780, "sommerfeld_coefficient_with_phonon_enhancement_mJ_per_K2_per_mol_of_formula_units": 8.1, "states_of_both_spins_at_fermi_level_per_eV_per_atom": 0.47, "plasma_energy_eV": 4.8, "root_mean_square_fermi_speed_1e6_m_per_s": 0.6, "coupling_weighted_logarithmic_mean_phonon_energy_meV": 13, "coupling_weighted_root_mean_square_phonon_energy_meV": 16, "lambda_times_mean_square_phonon_energy_meV2": 110, "phonon_energy_below_which_half_of_lambda_lies_meV": 13, "highest_phonon_energy_meV": 31}, "structure": {"cell": {"a": 4.279, "c": 10.233}, "sites": [["La", "2a", 0, 0, 0], ["Ni", "2a", 0, 0, 0.3596], ["Ga", "2a", 0, 0, 0.5906], ["Ga", "4b", 0, 0.5, 0.2532]], "relaxed_in": "r²SCAN", "starting_structure": "a calculated one from the Open Quantum Materials Database"}, "ground_state": {"method": "r²SCAN", "program": "dft", "energy_above_hull_meV_per_atom": 0, "magnetic_order": "none"}, "notes_on_the_results": {"notes": ["The anisotropic transition temperature is from equations that let the gap vary over the Fermi surface, and follow the density of states away from the Fermi level. At a quarter of that temperature, the middle 90% of the states at the Fermi level have gaps of 0.090 to 0.150 meV, a spread of 50% of their mean. With a transition under 1 K, that spread is unsure, and isn't among the values.", "With an eighth of the points on the mesh for the Fermi surface, λ comes out within 1%, and the transition within 0.1 K. The full mesh's density of states is within 3% of the converged one. The phonons' own mesh wasn't refined. At q = (0.5, 0, 0.5) in the reciprocal axes of the cell that is given, where a distortion would double the primitive cell, the phonons are merely interpolated, so an instability there could be missed."]}, "run_times": {"this_property": ["r²SCAN single point, 2 runs (5 atoms): 4 s (128 k-points) and 9 s (972 k-points) on 4 vCPUs (AMD EPYC).", "r²SCAN relaxation (5 atoms, 400 k-points, 3 steps): 8 s on 4 vCPUs (AMD EPYC).", "r²SCAN DFPT electron–phonon coupling with its ground state, Boltzmann resistivity and Eliashberg equations (5 atoms, 432 k-points, 16-point q-mesh, 8,192-point fine k- and q-mesh): 70 min on 16 vCPUs (Intel Xeon).", "Together these used 19 vCPU-hours."]}}